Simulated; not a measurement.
{"formula": "Bi3InO7", "space_group": "C222_1", "property": "refractive index and optical absorption", "method": {"name": "r²SCAN by independent particles, moved to HSE06's gap, without excitons, local fields, phonons or spin–orbit coupling", "program": "dft", "known_error": "In our tests on 54 crystals with direct gaps over 1.2 eV, it missed the refractive index measured below the gap by 3% on average, while Abbe numbers were about a quarter too high, and absorption near the edge was often only half the measured."}, "notes": ["If p, d or f levels of Bi form a band edge, spin–orbit coupling mixes them, which can brighten a weak or forbidden transition, though not one that parity forbids.", "Coordinates of k are in the reciprocal axes of the conventional cell.", "The remaining notes are on the crystal's structure and ground state.", "The gap of an oxide of Zn, Cd, In or tetravalent Sn in r²SCAN is often half the real one."], "caution": "Some of these results are doubtful; see the notes after them.", "structure": {"cell": {"a": 7.806, "b": 10.663, "c": 7.648}, "sites": [["Bi", "4a", 0.0421, 0, 0], ["Bi", "8c", 0.231, 0.2653, 0.765], ["In", "4a", 0.5083, 0, 0], ["O", "4b", 0, 0.1488, 0.25], ["O", "4b", 0, 0.5913, 0.25], ["O", "4b", 0, 0.8502, 0.25], ["O", "8c", 0.1988, 0.357, 0.04], ["O", "8c", 0.2182, 0.3849, 0.4471]], "relaxed_in": "r²SCAN", "starting_structure": "a calculated one from the Alexandria database"}, "values": {"refractive_index_at_long_wavelengths": 4.8, "electronic_permittivity": 23.1, "refractive_index_at_589_nm": 2.13, "refractive_index_at_589_nm_by_polarisation": {"along a": 1.49, "along b": 2.58, "along c": 2.27}, "birefringence_at_long_wavelengths": 4.019, "birefringence_at_589_nm": 1.088, "abbe_number": null, "onset_of_direct_absorption_at_1_per_μm_eV": 0.51, "onset_above_band_gap_eV": 0.13, "onset_of_direct_absorption_at_10_per_μm_eV": 0.52, "direct_absorption_at_589_nm_per_μm": 19, "efficiency_of_an_ideal_solar_cell_0.5_μm_thick_by_direct_absorption_percent": 8.2}, "ground_state": {"method": "r²SCAN", "program": "dft", "energy_above_hull_meV_per_atom": 87, "magnetic_order": "none"}, "notes_on_the_results": {"notes": ["Every transition is moved up by 0.19 eV, which makes the least direct gap 0.51 eV, as in HSE06. The band gap in HSE06 is 0.37 eV, and without phonons nothing is absorbed between the two.", "The transition across r²SCAN's least direct gap, at a point near k = (0.58, 0.11, 0.44), is weak: its Kane energy 2|p|²/m is 0.25 eV, as a mean over polarisations (0.44 along a, 0.01 along b and 0.29 along c). No transition at that point up to 3.0 eV higher has a mean Kane energy of 1 eV. But absorption is strong just above that gap, so the transition across the least direct gap doesn't describe the edge.", "Up to 8 eV, the mean ε₂, smoothed, has peaks of 46 at 0.6 eV, 3.5 at 2.0 eV and 8.4 at 5.7 eV.", "Light of 589 nm lies above the direct gap, so the index there is the real part of a complex one, which we haven't tested and which can change fast with the wavelength. The mean index doesn't rise from 656 nm to 486, where it is 2.38 and 2.16, so it has no Abbe number.", "Sunlight (AM1.5G) offers 67.3 mA/cm² above the band gap of 0.37 eV, of which a film 500 nm thick on a mirror, with no reflection at its front, absorbs 66.3 by direct transitions. With only the radiative loss of a perfect absorber with that gap, a film's efficiency would be 8.2%.", "Where absorption is strong near so narrow a direct gap, a small error in that gap changes the index greatly, even at long wavelengths. So the index, the permittivity and any birefringence may be far off.", "The onsets share the error of HSE06's gap. In our tests on 27 semiconductors to which it gave under 1 eV, HSE06 missed the measured gap by 0.2 eV on average.", "The remaining notes are on the crystal's structure and ground state.", "The crystal lies 87 meV per atom above another structure of this formula, one from our own calculations in space group Ima2."]}, "run_times": {"this_property": ["HSE06 single point with band energies, 4 runs (22 atoms, 48 k-points): from 73 s (bands at 5 k-points) to 4.6 min (bands at 19 k-points) on 16 vCPUs (AMD EPYC), summing to 11 min.", "r²SCAN single point with independent-particle optics, 2 runs (22 atoms, 128 k-points): 67 s (1 k-point for the optics, 26 empty bands) and 24 min (68 empty bands) on 4 vCPUs (AMD EPYC).", "Together these used 4.5 vCPU-hours."]}}